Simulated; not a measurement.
{"formula": "HfZrNiAs", "space_group": "P2_1/m", "property": "electric field gradients and quadrupole couplings", "method": {"name": "r²SCAN", "program": "our DFT code", "known_error": "In our tests on 74 crystals, 83 quadrupole couplings of various elements lay typically 10% from the measured ones, and within 25% four times in five, though small ones can be far off."}, "notes": ["The gradients are for atoms at rest. Vzz is the tensor's principal value of largest size. A coupling is the size of eQVzz/h, for the isotope's tabulated quadrupole moment Q (Stone, IAEA, INDC(NDS)-0833, 2021).", "Spin–orbit coupling is left out, which can move the gradients at and beside Hf. In our tests it moved some heavy elements' by next to nothing, and Bi's in Bi₂Se₃ by over half.", "The gradient at Ni is less sure than the known error says. In our repeats of gradients over 0.3 × 10²¹ V/m² that passed our other checks, our DFT code's and VASP's sizes differed by over a quarter at 17 of 48 sites of Ni and 12 of 44 of Ir, against 4% of all others."], "caution": "Some of these results are doubtful; see the notes after them.", "values": {"sites": {"Hf": {"Vzz_1e21_V_per_m2": -8.42, "asymmetry": 0.56, "isotope": "177Hf", "quadrupole_coupling_size_MHz": 686, "highest_NQR_line_MHz": 142}, "Zr": {"Vzz_1e21_V_per_m2": -2.43, "asymmetry": 0.25, "isotope": "91Zr", "quadrupole_coupling_size_MHz": 10.3, "highest_NQR_line_MHz": 3.07}, "Ni": {"Vzz_1e21_V_per_m2": -4.28, "asymmetry": 0.15, "isotope": "61Ni", "quadrupole_coupling_size_MHz": 16.8, "highest_NQR_line_MHz": 8.41}, "As": {"Vzz_1e21_V_per_m2": 1.87, "asymmetry": 0.65, "Vzz_axis": "at 53° to its shortest bond (to Ni)", "isotope": "75As", "quadrupole_coupling_size_MHz": 14.1, "highest_NQR_line_MHz": 7.51}}}, "structure": {"cell": {"a": 5.278, "b": 3.683, "c": 7.578, "beta": 109.61}, "sites": [["Hf", "2e", 0.2298, 0.25, 0.4336], ["Zr", "2e", 0.7077, 0.25, 0.9217], ["Ni", "2e", 0.6396, 0.25, 0.3017], ["As", "2e", 0.1371, 0.25, 0.7889]], "relaxed_in": "r²SCAN", "starting_structure": "a calculated one from the Open Quantum Materials Database"}, "ground_state": {"method": "r²SCAN", "program": "our DFT code", "energy_above_hull_meV_per_atom": 3, "magnetic_order": "none"}, "notes_on_the_results": {"notes": ["By Löwdin's projections, As's p orbital along the axis of Vzz holds 1.30 electrons, and the two across it 1.32 each on average. These counts move charge from anions to cations, so they compare only between sites with like neighbours, and to about 0.03 electron. In our tests an imbalance of under 0.2 electron followed the gradient poorly.", "At Hf, Zr and Ni, a coarser mesh of k-points may change the gradient by up to a quarter, or by 0.04 × 10²¹ V/m² where it is small."]}, "run_times": {"this_property": ["Our DFT code, r²SCAN single point with electric field gradients, 2 runs (8 atoms): 29 s (1,350 k-points) and 52 s (2,816 k-points) on 16 vCPUs (AMD EPYC).", "Our DFT code, r²SCAN single point (8 atoms, 630 k-points): 20 s on 16 vCPUs (AMD EPYC).", "Together these used 27 vCPU-minutes."]}}